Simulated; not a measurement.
{"formula": "K4CePr3S8", "space_group": "R-3m", "property": "refractive index and optical absorption", "method": {"name": "r²SCAN+rVV10 by independent particles, moved to HSE06's gap, without excitons, local fields, phonons or spin–orbit coupling", "program": "our DFT code", "known_error": "We have no test on magnets or with 4f electrons held in the core, and in our tests on 54 other crystals with direct gaps over 1.2 eV, it missed the refractive index measured below the gap by 3% on average."}, "notes": ["Spin–orbit coupling, which is left out, splits a partly filled f shell, and may change the gap and this spectrum markedly.", "The onsets share the error of HSE06's gap. We have no test on such magnets, and in our tests on 44 magnetic insulators of 3d metals HSE06 missed the measured gap by 0.7 eV on average.", "The remaining notes are on the crystal's structure and ground state.", "Pr is calculated as trivalent, with its 4f electrons held in the core, so their moment and levels are left out. Its PAW file is pslibrary's, regenerated with an added f projector that was set by agreement with VASP.", "r²SCAN leaves the 4f electron of trivalent Ce at the Fermi level, which can make an insulator a metal. A partly filled 4f shell has several states in r²SCAN, and a calculation can end in one that is up to 0.1 eV per atom above the lowest.", "Beside the open 4f shell of trivalent Ce, Eu or Yb, the gap in r²SCAN+rVV10 usually opens at the 4f levels, and was 4 to 8 times too narrow in our tests on five oxides.", "r²SCAN+rVV10 can choose the wrong magnetic order, or give one to a crystal that really has none."], "caution": "Some of these results are doubtful; see the notes after them.", "values": {"refractive_index_at_long_wavelengths": 2.01, "electronic_permittivity": 4.04, "refractive_index_at_589_nm": 2.06, "refractive_index_at_589_nm_by_polarisation": {"across c": 2.1, "along c": 1.99}, "birefringence_at_long_wavelengths": 0.096, "birefringence_at_589_nm": 0.111, "abbe_number": 25, "onset_of_direct_absorption_at_1_per_μm_eV": 5.16, "onset_above_band_gap_eV": 2.3, "onset_of_direct_absorption_at_10_per_μm_eV": 5.28, "direct_absorption_at_589_nm_per_μm": 0, "efficiency_of_an_ideal_solar_cell_0.5_μm_thick_by_direct_absorption_percent": 2.4}, "structure": {"cell": {"a": 8.418, "c": 21.857}, "sites": [["K", "3a", 0, 0, 0], ["K", "9e", 0.5, 0, 0], ["Ce", "3b", 0, 0, 0.5], ["Pr", "9d", 0.5, 0, 0.5], ["S", "6c", 0, 0, 0.2376], ["S", "18h", 0.1663, 0.8337, 0.5706]], "relaxed_in": "r²SCAN+rVV10", "starting_structure": "a calculated one from the Alexandria database"}, "ground_state": {"method": "r²SCAN+rVV10", "program": "our DFT code", "energy_above_hull_meV_per_atom": 0, "magnetic_order_without_the_4f_moments_of_Pr": "ferromagnetic"}, "notes_on_the_results": {"notes": ["Every transition is moved up by 2.17 eV, which makes the least direct gap 2.87 eV, as in HSE06. That is also its band gap. The calculated cell is nearly 4 copies of a smaller one, whose bands it folds together, so the least direct gap here may be an indirect gap of that smaller cell.", "The transition across r²SCAN+rVV10's least direct gap, at Γ in this cell's folded zone, is weak: its Kane energy 2|p|²/m is 0.03 eV, as a mean over polarisations (0.05 across c and 0.01 along c). That is summed over the 3 transitions within about 0.03 eV of the lowest. The first transition at that point whose mean Kane energy is 1 eV or more lies 2.32 eV higher.", "Direct absorption that is under 1 per μm, but can still matter in a thick piece, begins at the least direct gap of 2.87 eV.", "Some polarisation reaches 1 per μm at 3.15 eV, but from 3.22 to 5.16 eV none does, and only at 5.21 eV do they all. By axis, it is first reached at 3.15 eV across c and 5.21 eV along c. In between, the strongest absorption falls back to 0.23 per μm, at 3.79 eV.", "Up to 10 eV, the mean ε₂, smoothed by 0.1 eV, has peaks of 5.7 at 6.1 eV and 8.3 at 8.8 eV.", "Sunlight (AM1.5G) offers 2.6 mA/cm² above the band gap of 2.87 eV, of which a film 500 nm thick on a mirror, with no reflection at its front, absorbs 1.0. With only the radiative loss of a perfect absorber with that gap, a film's efficiency would be 2.4%. That is as uncertain as the absorption near the edge.", "The shift exceeds the gap that it corrects, so the strength of the absorption near the edge is uncertain. Where that absorption is strong, the index is uncertain too, even at long wavelengths. In a magnet one shift for all transitions is crude, and those within an ion's own shell, which colour many such crystals, are missing. The 4f electrons of Pr are held in the core, so every transition from or to them is missing, and the real crystal can absorb light below these onsets. r²SCAN+rVV10 misplaces the f levels of Ce, so the transitions from or to them are unreliable.", "A weaker band lies below the main absorption, and the onset at 1 per μm may be either's.", "The remaining notes are on the crystal's structure and ground state.", "The spins lie 8.4 Å or more apart and hardly couple, so they would be paramagnetic at all but the lowest temperatures."]}, "run_times": {"this_property": ["Our DFT code, HSE06 single point with band energies (16 atoms, 16 k-points, bands at 3 k-points, spin-polarised): 3.4 min on 16 vCPUs (Intel Xeon).", "Our DFT code, r²SCAN+rVV10 single point with independent-particle optics, 2 runs (16 atoms, 128 k-points, spin-polarised): 24 s (1 k-point for the optics, 52 empty bands) and 7.0 min (107 empty bands, k·p interpolation between the k-points) on 16 vCPUs.", "Together these used 2.9 vCPU-hours."]}}